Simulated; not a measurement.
{"formula": "Ba6SrZr(BO3)6", "space_group": "R-3", "property": "point defect", "of": {"defect": "Nb on Zr's site"}, "method": {"name": "HSE06 supercell at one k-point, with the atoms held where r²SCAN left them after a search in PBEsol, and corrected for its size", "program": "VASP 6.6.1, with our DFT code for the band gap and the permittivities, and pydefect 0.10.1 for the correction"}, "notes": ["Charges from +1 to −3 were calculated, in a supercell of 64 atoms whose images lie 9.9 Å apart. There, at one mean-value k-point, away from Γ, VASP relaxed 18 defect structures with PBEsol, and then, with r²SCAN, the best at each charge that the defect held. A relaxation stops, often at its first step in the second functional, once it is predicted to gain under 4 meV more in the first or 8 meV in the second, and that gain is counted. One that runs out of steps may have up to 50 meV left. The size correction (after Kumagai and Oba) uses a static permittivity of 11.6 to 12.1 by axis.", "VASP then ran HSE06 on five of the defect's structures and on the perfect cell, with the atoms held. Those are the states that were stable in r²SCAN or might become so, with any other spin that lay lowest in PBEsol but that neither of the two could hold, and the hybrid hasn't tested any other charge. The valence-band top is the perfect cell's highest level, moved by r²SCAN's step from its k-point to the true top, and the gap of 5.9 eV is HSE06's by our DFT code.", "Where Nb has a partly filled d or f shell, its levels are less sure, since its structures and spins come from semilocal functionals, and a hybrid too can misplace such a shell.", "Each charge's spin was chosen at a k-point that splits degenerate levels, and in PBEsol unless another came close there, so a higher one may be the true one. Only the nearest neighbours are listed, so longer bonds may be left out.", "The remaining notes are on the crystal's structure and ground state.", "The gap in r²SCAN is typically 20 to 30% too narrow, by our tests."], "caution": "Some of these results are doubtful; see the notes after them.", "structure": {"cell": {"a": 12.982, "c": 9.627}, "sites": [["Ba", "18f", 0.0371, 0.4678, 0.3092], ["Sr", "3a", 0, 0, 0], ["Zr", "3b", 0, 0, 0.5], ["B", "18f", 0.0596, 0.1925, 0.2433], ["O", "18f", 0.0092, 0.2575, 0.1995], ["O", "18f", 0.0377, 0.8692, 0.1605], ["O", "18f", 0.0423, 0.1517, 0.3822]], "relaxed_in": "r²SCAN", "starting_structure": "a calculated one from the Materials Cloud three-dimensional crystals database, as copied in the data set Massive Atomic Diversity"}, "values": {"host_band_gap_eV": 5.88, "stable_charges": null, "transition_levels": [{"charges": "+1/0", "above_valence_band_eV": 3.15, "below_conduction_band_eV": 2.73}, {"charges": "0/-1", "above_valence_band_eV": 4.08, "below_conduction_band_eV": 1.8}, {"charges": "-1/-3", "above_valence_band_eV": null, "below_conduction_band_eV": null}]}, "ground_state": {"method": "r²SCAN", "program": "our DFT code", "energy_above_hull_meV_per_atom": 0, "magnetic_order": "none"}, "notes_on_the_results": {"notes": ["The study in r²SCAN has these doubts. At a charge of −3, but for the move of the conduction-band bottom to HSE06's, electrons are bound hardly more deeply than in the perfect crystal, if at all, and may lie on the host. So that charge isn't counted. Whether a charge more negative than −1 is stable isn't known, since that turns on an energy that this method can't give. The hybrid ran only on its structures, so a level beside a charge of −3 isn't settled here either.", "As the Fermi level rises through the gap, the defect's charge seems to go from +1 to 0, then −1, then −3. (+1/0) lies 3.15 eV above the valence-band top and 2.73 eV below the conduction-band bottom. (0/−1) lies 4.08 eV above the valence-band top and 1.80 eV below the conduction-band bottom. (−1/−3) isn't settled, and came out 5.40 eV above the valence-band top and 0.48 eV below the conduction-band bottom. It takes more than one electron at once (negative U), and there the charge −2 lies 0.26 eV higher.", "Counting from the valence-band top, the study from r²SCAN's energies, in the same gap, has (+1/0) at 3.33 eV; (0/−1) at 4.17 eV; (−1/−3) at 5.07 eV. Not all of that study's levels are settled.", "At a charge of +1, it has 6 O at 2.01 Å, where Zr had 6 O at 2.09 Å. At a charge of 0, with one unpaired electron and 95% of the atoms' spin on one Nb, it has 6 O at 2.09 Å, where Zr had 6 O at 2.09 Å. At a charge of −1, with two unpaired electrons and 95% of the atoms' spin on one Nb, it has 6 O at 2.14 to 2.24 Å, where Zr had 6 O at 2.09 Å. At a charge of −3, with two unpaired electrons and 90% of the atoms' spin on one Nb and one Zr, it has 6 O at 2.28 Å, where Zr had 6 O at 2.09 Å.", "HSE06 often makes so wide a gap too narrow, by a few tenths of an eV or, in the widest, by over 2 eV, so levels may lie further from one edge or both than is given, and one just inside the true gap may be missed."], "on_the_method": {"known_error": "Twenty donors' levels were 0.13 eV from measured ones on average, but the eight deeper than 0.1 eV were 0.3 off and the worst 1.2."}}, "run_times": {"this_property": ["Our DFT code, r²SCAN single point (32 atoms, 3×3×3 k-mesh): 8 s on 4 vCPUs (AMD EPYC).", "Our DFT code, HSE06 single point with band energies (32 atoms, 3×3×3 k-mesh, bands at 2 k-points): 2.4 min on 16 vCPUs (AMD EPYC).", "Our DFT code, r²SCAN single point with band energies (32 atoms, 54 k-points, bands at 4 k-points): 21 s on 4 vCPUs (Intel Xeon 6975P-C).", "Our DFT code, r²SCAN DFPT Γ-point phonons, permittivity and Born charges with their ground state (32 atoms, 3×3×3 k-mesh, further k-points of its own for the field's response): 65 s on 16 vCPUs (AMD EPYC).", "pydefect, finite-size charge corrections, 24 runs: 2 to 3 s each on 4 vCPUs, summing to 61 s.", "Its runs, timed or not, include those on the perfect crystal, and the semilocal search for the defect's structures."]}}